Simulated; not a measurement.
{"formula": "MgPd2Bi", "space_group": "P4/mmm", "property": "orbital make-up of the electronic states", "method": {"name": "r²SCAN, with Löwdin's projections of the states", "program": "our DFT code", "known_error": "In our tests on 61 crystals, our DFT code and VASP agreed within 0.05 eV on a centre and 1 point on a share nine times in ten, but another choice of orbitals often changes a share by 10 to 60% of itself, and typically moves a centre by 0.1 eV, or by 0.3 for an early metal's d and 0.7 for a metal's p."}, "notes": ["Our DFT code projects the states on free atoms' orbitals, made orthogonal by Löwdin's method, and our own script averages over energy, so counts and shares are approximate.", "A shell's centre is the mean energy of the middle 80% of its filled states, over all its element's atoms, and its marks are the means around their 10% and 90% points. Its count includes its share of the bonds, so a formally empty shell has one too.", "Energies are from the Fermi level, and states are counted down to −12 eV, or −17 for Bi 6s and Bi 6p. A shell may have gaps between its marks, so its centre is a mean and needn't be a level. Weight in a distant band can pull a mark far out, and the centre too.", "Densities of states are of both spins, and are converged to about 5%, except beside narrow peaks and in dips. Those at the Fermi level are averaged over about 0.1 eV, so beside a steep edge they take in its tail.", "The rest of the states lies in shells that aren't named, such as most elements' outer s, or in no orbital, as between the atoms. Most metals' empty p shells aren't projected on, so their neighbours' counts and shares take in part of that weight.", "These states are calculated without spin–orbit coupling, which would split Bi 6p."], "caution": "The crystal's structure or ground state is in some doubt; see the notes after the results.", "values": {"filled_shells": {"Pd 4d": {"electrons_per_atom": 9.5, "centre_eV": -2.85, "lower_mark_eV": -4.2, "upper_mark_eV": -1.6}, "Bi 6s": {"electrons_per_atom": 1.9, "centre_eV": -10.81, "lower_mark_eV": -13.0, "upper_mark_eV": -2.5}, "Bi 6p": {"electrons_per_atom": 3.2, "centre_eV": -3.72, "lower_mark_eV": -6.6, "upper_mark_eV": -0.7}}, "states_at_the_fermi_level_per_eV_per_atom": 0.36, "mean_states_per_eV_per_atom_in_ranges_from_the_fermi_level": {"−1.5 to 0 eV": 0.55, "−0.3 to 0 eV": 0.4, "0 to 0.3 eV": 0.34, "0 to 1.5 eV": 0.3}, "shares_at_the_fermi_level_percent": {"Bi 6p": 36, "Pd 4d": 30, "Bi 6s": 2, "the rest": 32}, "states_at_the_fermi_level_per_eV_per_atom_of_its_element": {"Pd 4d": 0.21, "Bi 6s": 0.03, "Bi 6p": 0.51}}, "structure": {"cell": {"a": 3.328, "c": 6.666}, "sites": [["Mg", "1a", 0, 0, 0], ["Pd", "2h", 0.5, 0.5, 0.2198], ["Bi", "1b", 0, 0, 0.5]], "relaxed_in": "r²SCAN", "starting_structure": "a calculated one from the Alexandria database"}, "ground_state": {"method": "r²SCAN", "program": "our DFT code", "energy_above_hull_meV_per_atom": 81, "magnetic_order": "none"}, "notes_on_the_results": {"notes": ["Within 1.5 eV of the Fermi level the density of states, per eV and atom and averaged over about 0.1 eV, is highest (1.21) at −1.25 eV. It stays above half of that from −1.38 to −0.98 eV. Within 1.5 eV of the Fermi level it is lowest (0.25) at the upper end of that range.", "The remaining notes are on the crystal's structure and ground state.", "Another structure of this formula, one built by analogy in space group Fm-3m, lies 24 meV per atom below the crystal."]}, "run_times": {"this_property": ["Our DFT code, r²SCAN single point with density of states (4 atoms, 726 k-points, 4,000-point k-mesh for the density of states): 35 s on 4 vCPUs (Intel Xeon)."]}}